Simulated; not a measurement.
{"what": "the Si 2p, O 1s and N 1s XPS lines at a defect", "defect": "a vacancy of N", "place": "1.7 Å into the amorphous Si₄O₅N₂ from interface 1, Si(001) under Si₄O₅N₂", "stack": "Si₄O₅N₂ on Si(001)", "series": ["XPS lines: the N vacancy in a stack of Si₄O₅N₂ on Si(001), by its depth at interface 1, Si(001) under Si₄O₅N₂"], "model": "The clean cell has 236 atoms and is 11.5 × 11.5 Å in the plane. It repeats 18 Å of Si and 11 Å of amorphous Si₄O₅N₂, with no vacuum. In the plane the Si has r²SCAN's lattice constant (a = 5.444 Å). The film is one small, fully bonded network of about 2.4 g/cm³, which stands in for the glass. The channel's atoms with one, two and three bonds to O or N number 4, 4 and 1 at interface 1, and 4, 5 and 3 at interface 2. The cell is one of 48 networks that were annealed by switching bonds under a model of springs, with six H atoms on chosen sorts of site. The learned potential PET-MAD relaxed the lowest, and r²SCAN chose among eight for a low energy, a clean gap, a small field in the channel and a usual density. The cell was aged until 47 anneals and pushes with PET-MAD proposed nothing that r²SCAN put 0.01 eV lower. r²SCAN then relaxed its atoms and its period. A real interface has many local structures, and this is only one.", "method": "XPS binding energies by ΔSCF in VASP 6.6.1, with plane waves to 420 eV and PAW potentials, in the screened hybrid HSE06, the meta-GGA r²SCAN and the GGA PBEsol, each self-consistent. A binding energy is the total energy with one core electron taken from one atom, less the ground state's, with the atoms held. The valence electrons relax about the hole. The hole is spherical and has no spin, and the other core electrons are frozen, so there are no multiplets, spin–orbit splittings, satellites or widths. The structures were relaxed beforehand in our DFT code's HSE06. The runs have the one k-point (¼, ¼, ¼). The electron leaves the cell, and the hole's periodic images are removed by this study's own solution of Komsa and Pasquarello's model, with the layers' calculated optical permittivities. That leaves a lone hole at its nearest interface, with the thick layer on each side going on for ever, and with any layer of under 8.5 Å between them as it is. No layer has free carriers. The defect has the lowest form that a search found near its site, from starts that were built by rule or proposed by learned potentials. It's named as it was built, and its bonds show what it became. Only a few of the added and near atoms have a hole. Most near ones were picked for a bond to an added atom or for the largest change of their potential in our DFT code, so they aren't typical. Each charge has the spin that a search for lower electronic states found in our DFT code, and keeps it with the hole. Of the charges that stayed at the defect, those given are up to three that HSE06 has lowest as the Fermi level crosses the gap of Si, with the one at its top, and the neutral one of a bare O vacancy. None under −4 was tried, and those over +4 only for some impurities and added protons. The defect's own images are removed by that model too, with static permittivities, and its cell is lined up with the clean stack at the far atoms. The PAW files are H, N, O and Si_GW. VASP's warning from BRMIX comes once, as a charged cell's run starts from neutral atoms' densities, and is harmless there. Where mixing didn't settle, a run went on by direct minimisation, and any error from FEXCP is that first try's.", "known_errors": "Against measurements, this study's HSE06 values (r²SCAN's at metals) were off on average by 0.32 eV (28.4%) in 55 shifts of atoms at interfaces or defects (with the right sign in 50 of the 51 of 0.3 eV or more), 0.33 eV (12.1%) in 16 shifts between layers (with the right sign in 16 of the 16 of 0.3 eV or more) and 0.42 eV (42% of a typical shift of 1 eV) in 38 lines counted from another element's or from a metal's Fermi level. Our marks are 25% with nine right signs in ten for each of the first two groups, and 0.5 eV for the third. By those, the first misses. Without GeO₂'s values, whose miss led us to change Ge's PAW file, the first group was 0.29 eV (26.6%) off, and the first misses. 49 more measured values have no calculated one. A measured peak's assignment to a bonding is itself often inferred, and some were measured on another shell, as Ga's and Ge's 3d. Of the shifts in the first two groups, Si's 36 were 0.20 eV (10.8%) off; O's 12 were 0.50 eV (32.1%) off. As a test of the frozen core, HSE06's shifts between gas molecules were set against all-electron ΔSCF in PySCF: Si 2p was, on average over 5 shifts, 0.26 eV (12%) too large; O 1s was, on average over 15 shifts, 0.02 eV (1%) off; N 1s was, on average over 5 shifts, 0.07 eV (2%) off. In r²SCAN, a cell of twice the area moved six shifts in three clean stacks by up to 0.04 eV (4% of a shift of 1 eV), and a 4 × 4 mesh of k-points by up to 0.01. A shift between two layers includes this model's interface dipole. Its error can only be judged from the band offsets, which have the functional's own error too. Over this study's defects the size checks average 0.02, 0.03 and 0.07 eV at charges 0, ±1 and ±2 (about 9, 3 and 6% of the initial-state changes), though far-reaching forms have none. At ±3 and ±4, where few have one, the correction for the defect's images averages 0.4 eV (25%). No higher charge has one, so those are the least sure. ", "notes": ["With the defect in charge 0, the carrier's largest share is on Si114, to which the missing atom wasn't bonded.", "The Fermi levels given are this cell's. With the changes of HSE06's energies in a cell of twice the area, another charge is the lowest over 23% of the gap, and charge 0 is never the lowest.", "An unpaired electron splits the lines of the atoms that it lies on, and the values are of the mean."], "conventions": "A shift is positive where the binding energy is higher, and counts from a layer's mean line in the clean stack: Si 2p from that of the Si and O 1s and N 1s from that of the amorphous Si₄O₅N₂. A mean line is that of the layer's regular inner atoms, with their mean initial state and the mean screening of up to three of them. A shift's initial-state part is that of the core's Kohn–Sham level in the ground state, and its final-state part is the rest, which comes from how the hole is screened. Each binding energy is calculated as a difference from the same line in a gas, and put on an absolute scale by the measured Si 2p at 107.3 eV in SiH₄ (as given in Ozaki, arXiv:1607.05544, 2016), O 1s at 539.9 eV in H₂O (as given in Huang, J. Chem. Theory Comput., 20, 7990, 2024) and N 1s at 405.56 eV in NH₃ (as given in Huang, J. Chem. Theory Comput., 20, 7990, 2024). A shift uses no measured value. The valence edge of Si is its bulk's, at the layer's middle in the clean stack, in each functional's own bands, and a crystal's includes spin–orbit coupling. Its distance from this cell's last filled level is our DFT code's, with r²SCAN's for PBEsol. A measurement from the Fermi level is higher by that level's height over the edge. An IAO charge is an atom's charge in our DFT code's intrinsic atomic orbitals, in HSE06, without the hole. Atoms keep their numbers in the clean stack. A depth counts from the plane that divides two layers, which an interface's own atoms can lie on either side of. Both interfaces are Si(001) under Si₄O₅N₂. Added atoms follow the last. A change is an atom's binding energy with the defect, less its own in the clean stack. Places in Å count from the defect's centre, with z across the layers. A size check is what a cell of twice the area, relaxed again, would add to a line's initial-state part, going by the potential at that atom in our DFT code's HSE06. The values don't include it.", "mean_lines_of_the_clean_stack": [{"line": "Si 2p", "layer": "Si", "inner_atoms": 81, "of_which_a_hole_counts_in_the_mean": 1, "shift_eV": "the zero", "Si 2p binding energy from the valence edge of Si, eV": {"HSE06": 99.16, "r²SCAN": 99.3, "PBEsol": 99.62}, "standard_deviation_of_their_initial_state_shifts_in_PBEsol_eV": 0.12, "slope_of_the_layer's_initial_state_shifts_along_z_in_PBEsol_eV_per_nm": 0.03, "part of the line that is screening by the other layers, in the continuum model, eV": 0.02}, {"line": "Si 2p", "layer": "amorphous Si₄O₅N₂", "inner_atoms": 14, "of_which_a_hole_counts_in_the_mean": 3, "shift_eV": {"HSE06": 3.64, "r²SCAN": 3.76, "PBEsol": 3.39}, "Si 2p binding energy from the valence edge of Si, eV": {"HSE06": 102.8, "r²SCAN": 103.06, "PBEsol": 103.01}, "standard_deviation_of_their_initial_state_shifts_in_PBEsol_eV": 0.24, "slope_of_the_layer's_initial_state_shifts_along_z_in_PBEsol_eV_per_nm": -0.26, "part of the line that is screening by the other layers, in the continuum model, eV": -0.2}, {"line": "O 1s", "layer": "amorphous Si₄O₅N₂", "inner_atoms": 17, "of_which_a_hole_counts_in_the_mean": 3, "shift_eV": "the zero", "O 1s binding energy from the valence edge of Si, eV": {"HSE06": 532.01, "r²SCAN": 532.35, "PBEsol": 532.5}, "standard_deviation_of_their_initial_state_shifts_in_PBEsol_eV": 0.14, "slope_of_the_layer's_initial_state_shifts_along_z_in_PBEsol_eV_per_nm": -0.26, "part of the line that is screening by the other layers, in the continuum model, eV": -0.19}, {"line": "N 1s", "layer": "amorphous Si₄O₅N₂", "inner_atoms": 5, "of_which_a_hole_counts_in_the_mean": 3, "shift_eV": "the zero", "N 1s binding energy from the valence edge of Si, eV": {"HSE06": 397.67, "r²SCAN": 397.91, "PBEsol": 398.19}, "standard_deviation_of_their_initial_state_shifts_in_PBEsol_eV": 0.24, "slope_of_the_layer's_initial_state_shifts_along_z_in_PBEsol_eV_per_nm": -0.26, "part of the line that is screening by the other layers, in the continuum model, eV": -0.27}], "the_same_atoms_in_the_clean_stack": [{"atom": "Si118", "place": "1.4 Å into the amorphous Si₄O₅N₂ from interface 1", "bonds_angstrom": {"N139": 1.733, "N129": 1.783, "N134": 1.831, "Si112": 2.35}, "iao_charge": 1.19, "Si 2p shift, eV": {"HSE06": 2.53, "r²SCAN": 2.57, "PBEsol": 2.32}, "parts_of_PBEsol's_shift_eV": {"initial_state": 1.38, "final_state": 0.94}}, {"atom": "O197", "place": "0.5 Å into the amorphous Si₄O₅N₂ from interface 1", "bonds_angstrom": {"Si149": 1.624, "Si111": 1.645}, "bond_angles_degrees": [166], "iao_charge": -0.88, "O 1s shift, eV": {"HSE06": -0.9, "r²SCAN": -0.89, "PBEsol": -0.88}, "parts_of_PBEsol's_shift_eV": {"initial_state": -0.02, "final_state": -0.86}}, {"atom": "N134", "place": "2.0 Å into the amorphous Si₄O₅N₂ from interface 1", "bonds_angstrom": {"Si157": 1.735, "Si180": 1.784, "Si118": 1.831}, "bond_angles_degrees": [112, 122, 125], "iao_charge": -1.11, "N 1s shift, eV": {"HSE06": -0.01, "r²SCAN": -0.03, "PBEsol": -0.04}, "parts_of_PBEsol's_shift_eV": {"initial_state": 0.56, "final_state": -0.6}}], "with_the_defect": [{"charge": "+1", "net_spin_moment_mu_B": 0, "Fermi levels at which our DFT code's HSE06 has it lowest of the charges that stayed at the defect, in eV over the valence edge of Si where that layer comes nearest, in a gap of 1.13 eV": [0.0, 0.69], "place": "1.6 Å into the amorphous Si₄O₅N₂ from interface 1", "new_bonds_angstrom": {"Si118–Si163": 2.53, "Si160–O197": 1.75}, "atoms_with_a_hole": [{"atom": "Si118", "which": "1.5 Å from the defect's centre", "place": "1.4 Å into the amorphous Si₄O₅N₂ from interface 1", "bonds_angstrom": {"N129": 1.842, "N134": 1.853, "Si112": 2.351, "Si163": 2.535}, "iao_charge": 0.75, "Si 2p shift, eV": {"HSE06": 2.57, "r²SCAN": 2.55, "PBEsol": 2.31}, "parts_of_PBEsol's_shift_eV": {"initial_state": 1.75, "final_state": 0.56}, "change_eV": {"HSE06": 0.04, "r²SCAN": -0.02, "PBEsol": -0.01}, "parts_of_PBEsol's_change_eV": {"initial_state": 0.37, "final_state": -0.38}, "size_check_eV": -0.02}, {"atom": "O197", "which": "4.7 Å from the defect's centre", "place": "0.7 Å into the amorphous Si₄O₅N₂ from interface 1", "bonds_angstrom": {"Si160": 1.75, "Si111": 1.843, "Si149": 1.92}, "bond_angles_degrees": [107, 117, 135], "iao_charge": -0.81, "O 1s shift, eV": {"HSE06": 1.27, "r²SCAN": 1.16, "PBEsol": 0.96}, "parts_of_PBEsol's_shift_eV": {"initial_state": 2.28, "final_state": -1.32}, "change_eV": {"HSE06": 2.17, "r²SCAN": 2.06, "PBEsol": 1.84}, "parts_of_PBEsol's_change_eV": {"initial_state": 2.3, "final_state": -0.46}, "size_check_eV": 0.07}, {"atom": "N134", "which": "3.0 Å from the defect's centre", "place": "2.0 Å into the amorphous Si₄O₅N₂ from interface 1", "bonds_angstrom": {"Si157": 1.737, "Si180": 1.778, "Si118": 1.853}, "bond_angles_degrees": [116, 116, 128], "iao_charge": -1.09, "N 1s shift, eV": {"HSE06": 0.21, "r²SCAN": 0.18, "PBEsol": 0.14}, "parts_of_PBEsol's_shift_eV": {"initial_state": 0.83, "final_state": -0.69}, "change_eV": {"HSE06": 0.22, "r²SCAN": 0.21, "PBEsol": 0.18}, "parts_of_PBEsol's_change_eV": {"initial_state": 0.27, "final_state": -0.09}, "size_check_eV": -0.05}], "near_atoms_angstrom": {"Si118": [-1.48, 0.23, -0.24], "Si163": [0.76, 1.35, 0.12], "N129": [-2.03, -1.39, 0.46], "N140": [1.64, 1.04, 1.65], "H148": [-0.82, 0.69, 2.4], "O207": [1.71, -1.4, -1.49], "N125": [1.94, 1.4, -1.21], "N132": [-0.06, 2.7, 0.99], "Si147": [0.25, 1.7, 2.43], "Si160": [1.49, -2.56, -0.41], "N134": [-2.49, 1.68, 0.31], "Si113": [1.98, 0.03, -2.34], "O223": [0.01, -3.1, -0.18], "O215": [2.04, -2.1, 1.03], "Si112": [-1.74, 0.34, -2.58], "Si169": [-1.62, -3.07, 0.03], "Si180": [-1.62, 3.23, 0.43], "O197": [2.44, -3.93, -0.96]}, "PBEsol's initial-state changes of the near atoms' lines, with no hole, eV": {"Si118 2p": 0.37, "Si163 2p": 0.36, "N129 1s": 0.61, "N140 1s": 0.55, "O207 1s": 0.86, "N125 1s": 0.46, "N132 1s": 0.26, "Si147 2p": 0.32, "Si160 2p": 1.19, "N134 1s": 0.27, "Si113 2p": 0.46, "O223 1s": 0.64, "O215 1s": 0.78, "Si112 2p": 0.36, "Si169 2p": 0.51, "Si180 2p": 0.14}}, {"charge": "0", "net_spin_moment_mu_B": 1, "hirshfeld_spins_in_dft's_HSE06": {"Si114": 0.47}, "Fermi levels at which our DFT code's HSE06 has it lowest of the charges that stayed at the defect, in eV over the valence edge of Si where that layer comes nearest, in a gap of 1.13 eV": [0.69, 0.84], "place": "1.6 Å into the amorphous Si₄O₅N₂ from interface 1", "new_bonds_angstrom": {"Si118–Si160": 2.51, "Si163–O205": 1.66}, "broken_bonds_angstrom": {"Si114–O205": 3.23}, "atoms_with_a_hole": [{"atom": "Si118", "which": "1.6 Å from the defect's centre", "place": "1.5 Å into the amorphous Si₄O₅N₂ from interface 1", "bonds_angstrom": {"N129": 1.802, "N134": 1.879, "Si112": 2.398, "Si160": 2.51}, "iao_charge": 0.72, "Si 2p shift, eV": {"HSE06": 2.29, "r²SCAN": 2.27, "PBEsol": 2.08}, "parts_of_PBEsol's_shift_eV": {"initial_state": 1.45, "final_state": 0.63}, "change_eV": {"HSE06": -0.24, "r²SCAN": -0.3, "PBEsol": -0.24}, "parts_of_PBEsol's_change_eV": {"initial_state": 0.07, "final_state": -0.31}, "size_check_eV": 0.04}, {"atom": "O197", "which": "5.4 Å from the defect's centre", "place": "0.5 Å into the amorphous Si₄O₅N₂ from interface 1", "bonds_angstrom": {"Si149": 1.619, "Si111": 1.642}, "bond_angles_degrees": [167], "iao_charge": -0.89, "O 1s shift, eV": {"HSE06": -0.94, "r²SCAN": -0.94, "PBEsol": -0.93}, "parts_of_PBEsol's_shift_eV": {"initial_state": -0.06, "final_state": -0.87}, "change_eV": {"HSE06": -0.04, "r²SCAN": -0.05, "PBEsol": -0.05}, "parts_of_PBEsol's_change_eV": {"initial_state": -0.05, "final_state": 0.0}, "size_check_eV": 0.02}, {"atom": "N134", "which": "2.9 Å from the defect's centre", "place": "2.0 Å into the amorphous Si₄O₅N₂ from interface 1", "bonds_angstrom": {"Si157": 1.749, "Si180": 1.783, "Si118": 1.879}, "bond_angles_degrees": [112, 120, 126], "iao_charge": -1.08, "N 1s shift, eV": {"HSE06": 0.09, "r²SCAN": 0.05, "PBEsol": 0.03}, "parts_of_PBEsol's_shift_eV": {"initial_state": 0.76, "final_state": -0.73}, "change_eV": {"HSE06": 0.1, "r²SCAN": 0.08, "PBEsol": 0.07}, "parts_of_PBEsol's_change_eV": {"initial_state": 0.2, "final_state": -0.13}, "size_check_eV": 0.03}], "near_atoms_angstrom": {"Si160": [0.61, -1.3, 0.09], "Si118": [-1.56, -0.06, -0.14], "O207": [1.56, -0.93, -1.2], "H148": [-0.32, 0.4, 2.18], "O215": [1.66, -1.58, 1.31], "O223": [-0.18, -2.75, 0.0], "Si147": [0.49, 1.62, 2.3], "N134": [-2.37, 1.55, 0.4], "N129": [-2.44, -1.51, 0.48], "N132": [0.0, 2.74, 0.98], "Si163": [1.54, 2.54, 0.24], "Si113": [1.96, 0.33, -2.21], "N140": [2.05, 1.56, 1.6], "Si112": [-1.73, 0.3, -2.5], "N125": [2.11, 1.81, -1.29], "H119": [-1.81, 1.79, -2.47], "Si180": [-1.59, 3.15, 0.41], "O197": [2.72, -4.58, -1.13]}, "PBEsol's initial-state changes of the near atoms' lines, with no hole, eV": {"Si160 2p": 0.01, "Si118 2p": 0.07, "O207 1s": 0.09, "O215 1s": 0.07, "O223 1s": -0.07, "Si147 2p": 0.24, "N134 1s": 0.2, "N129 1s": 0.01, "N132 1s": 0.4, "Si163 2p": 0.06, "Si113 2p": -0.05, "N140 1s": 0.18, "Si112 2p": 0.11, "N125 1s": -0.21, "Si180 2p": 0.19}}, {"charge": "−1", "net_spin_moment_mu_B": 0, "Fermi levels at which our DFT code's HSE06 has it lowest of the charges that stayed at the defect, in eV over the valence edge of Si where that layer comes nearest, in a gap of 1.13 eV": [0.84, 1.13], "place": "1.6 Å into the amorphous Si₄O₅N₂ from interface 1", "new_bonds_angstrom": {"Si118–Si160": 2.3, "Si118–Si163": 2.45}, "broken_bonds_angstrom": {"Si118–N134": 3.54}, "atoms_with_a_hole": [{"atom": "Si118", "which": "1.0 Å from the defect's centre", "place": "1.3 Å into the amorphous Si₄O₅N₂ from interface 1", "bonds_angstrom": {"N129": 1.796, "Si160": 2.295, "Si112": 2.354, "Si163": 2.449}, "iao_charge": 0.27, "Si 2p shift, eV": {"HSE06": 0.42, "r²SCAN": 0.41, "PBEsol": 0.35}, "parts_of_PBEsol's_shift_eV": {"initial_state": -0.11, "final_state": 0.46}, "change_eV": {"HSE06": -2.12, "r²SCAN": -2.16, "PBEsol": -1.97}, "parts_of_PBEsol's_change_eV": {"initial_state": -1.49, "final_state": -0.48}, "size_check_eV": 0.15}, {"atom": "O197", "which": "5.4 Å from the defect's centre", "place": "0.5 Å into the amorphous Si₄O₅N₂ from interface 1", "bonds_angstrom": {"Si149": 1.63, "Si111": 1.649}, "bond_angles_degrees": [168], "iao_charge": -0.88, "O 1s shift, eV": {"HSE06": -1.18, "r²SCAN": -1.16, "PBEsol": -1.11}, "parts_of_PBEsol's_shift_eV": {"initial_state": -0.22, "final_state": -0.89}, "change_eV": {"HSE06": -0.28, "r²SCAN": -0.26, "PBEsol": -0.23}, "parts_of_PBEsol's_change_eV": {"initial_state": -0.2, "final_state": -0.03}, "size_check_eV": -0.03}, {"atom": "N134", "which": "3.7 Å from the defect's centre", "place": "1.7 Å into the amorphous Si₄O₅N₂ from interface 1", "bonds_angstrom": {"Si157": 1.606, "Si180": 1.613}, "bond_angles_degrees": [157], "iao_charge": -1.25, "N 1s shift, eV": {"HSE06": -3.46, "r²SCAN": -3.39, "PBEsol": -3.24}, "parts_of_PBEsol's_shift_eV": {"initial_state": -2.69, "final_state": -0.55}, "change_eV": {"HSE06": -3.45, "r²SCAN": -3.36, "PBEsol": -3.2}, "parts_of_PBEsol's_change_eV": {"initial_state": -3.26, "final_state": 0.06}, "size_check_eV": -0.07}], "near_atoms_angstrom": {"Si118": [-0.84, -0.47, -0.39], "Si163": [0.69, 1.38, 0.1], "Si160": [0.94, -1.91, -0.29], "N140": [1.53, 1.06, 1.65], "N129": [-1.91, -1.6, 0.51], "N125": [1.94, 1.37, -1.22], "H148": [-0.96, 0.73, 2.41], "N132": [-0.18, 2.69, 0.94], "O207": [1.91, -1.48, -1.57], "O215": [1.91, -1.91, 1.02], "Si147": [0.13, 1.73, 2.39], "Si112": [-1.6, 0.26, -2.5], "Si113": [2.05, 0.0, -2.35], "O223": [0.1, -3.32, -0.12], "H119": [-1.65, 1.75, -2.37], "Si169": [-1.53, -3.26, 0.1], "N134": [-2.87, 2.4, 0.07], "O197": [2.84, -4.42, -1.14]}, "PBEsol's initial-state changes of the near atoms' lines, with no hole, eV": {"Si118 2p": -1.49, "Si163 2p": -0.61, "Si160 2p": -0.8, "N140 1s": -0.49, "N129 1s": -0.55, "N125 1s": -0.34, "N132 1s": -0.78, "O207 1s": -0.27, "O215 1s": -0.48, "Si147 2p": -0.61, "Si112 2p": -0.14, "Si113 2p": -0.36, "O223 1s": -0.61, "Si169 2p": -0.84, "N134 1s": -3.26}}], "agreement_of_the_functionals_on_the_changes": {"margin": 0.1, "all methods": {"on_each_atom's_sign": {"agree": 6, "disagree": 0, "too_close_to_tell": 3}, "on_each_pair's_order": {"agree": 33, "disagree": 0, "too_close_to_tell": 3}}, "r²SCAN against HSE06": {"on_each_atom's_sign": {"agree": 6, "disagree": 0, "too_close_to_tell": 3}, "on_each_pair's_order": {"agree": 33, "disagree": 0, "too_close_to_tell": 3}, "mean_difference": -0.0222, "mean_absolute_difference_as_percent_of_the_mean_size": 4.8, "mean_absolute_difference_in_changes_between_atoms_as_percent_of_their_mean_size": 3.8}, "PBEsol against HSE06": {"on_each_atom's_sign": {"agree": 6, "disagree": 0, "too_close_to_tell": 3}, "on_each_pair's_order": {"agree": 33, "disagree": 0, "too_close_to_tell": 3}, "mean_difference": -0.00111, "mean_absolute_difference_as_percent_of_the_mean_size": 10.5, "mean_absolute_difference_in_changes_between_atoms_as_percent_of_their_mean_size": 10.2}}, "median minutes for one hole on 32 CPUs, with each functional starting from the last one's orbitals": {"PBEsol": 3.9, "r²SCAN": 4.4, "HSE06": 17.2}, "run_times": ["single points of the ground state in VASP, in PBEsol, then r²SCAN, then HSE06, 4 runs (235 to 236 atoms): 1,507 to 2,478 s each on 32 vCPUs (AMD EPYC).", "single points with a core hole in VASP, in PBEsol, then r²SCAN, then HSE06, 22 runs (235 to 236 atoms): 923 to 3,449 s each on 32 vCPUs (AMD EPYC, Intel Xeon)."]}